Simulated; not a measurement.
{"formula": "Co2VSi", "space_group": "Fm-3m", "property": "Bader charges", "method": {"name": "r²SCAN, with Bader's analysis of the density", "program": "our DFT code", "known_error": "In our tests on over 100 crystals, our DFT code's and VASP's mean charges of an element differed by 0.01 e in the median, and by about 0.3 e at most, in perchlorates, where our DFT code's match a calculation with all the electrons."}, "notes": ["A Bader charge is not an oxidation state: in a salt it's usually smaller, and in an alloy it also counts how the atoms share the space.", "Our own script averages the atoms' charges, and gives any maximum of the density on a bond between two like atoms of a non-metal or metalloid to those atoms.", "Electrons between the atoms, as in an electride, count as an atom's unless the density has a maximum there.", "The remaining notes are on the crystal's structure and ground state.", "r²SCAN can give a metal moments that are too large, or that the real one lacks, and can choose the wrong order."], "values": {"mean_charges_e": {"Co": -0.48, "V": 1.08, "Si": -0.12}, "mean_basin_volumes_Å3": {"Co": 11.6, "V": 8.9, "Si": 12.5}}, "structure": {"cell": {"a": 5.63}, "sites": [["Co", "8c", 0.25, 0.25, 0.25], ["V", "4a", 0, 0, 0], ["Si", "4b", 0.5, 0.5, 0.5]], "relaxed_in": "r²SCAN", "starting_structure": "a calculated one from the Materials Project"}, "ground_state": {"method": "r²SCAN", "program": "our DFT code", "energy_above_hull_meV_per_atom": 0, "magnetic_order": "ferromagnetic"}, "run_times": {"this_property": ["Our DFT code, r²SCAN single point with Bader charges (4 atoms, 17×17×17 k-mesh, spin-polarised): 23 s on 4 vCPUs (AMD EPYC)."]}}